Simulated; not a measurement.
{"formula": "YRh2IrGa4", "space_group": "R-3m", "property": "orbital make-up of the electronic states", "method": {"name": "r²SCAN, with Löwdin's projections of the states", "program": "our DFT code", "known_error": "In our tests on 61 crystals, our DFT code and VASP agreed within 0.05 eV on a centre and 1 point on a share nine times in ten, but another choice of orbitals often changes a share by 10 to 60% of itself, and typically moves a centre by 0.1 eV, or by 0.3 for an early metal's d and 0.7 for a metal's p."}, "notes": ["Our DFT code projects the states on free atoms' orbitals, made orthogonal by Löwdin's method, and our own script averages over energy, so counts and shares are approximate.", "A shell's centre is the mean energy of the middle 80% of its filled states, over all its element's atoms, and its marks are the means around their 10% and 90% points. Its count includes its share of the bonds, so a formally empty shell has one too.", "Energies are from the Fermi level, and states are counted down to −12 eV, or −17 for Y 4d, Ga 4s and Ga 4p. A shell may have gaps between its marks, so its centre is a mean and needn't be a level. Weight in a distant band can pull a mark far out, and the centre too.", "Densities of states are of both spins, and are converged to about 5%, except beside narrow peaks and in dips. Those at the Fermi level are averaged over about 0.1 eV, so beside a steep edge they take in its tail.", "The rest of the states lies in shells that aren't named, such as most elements' outer s, or in no orbital, as between the atoms. Most metals' empty p shells aren't projected on, so their neighbours' counts and shares take in part of that weight.", "The d shell of Y is wide enough to take in part of the neighbours' states, so its weight in the filled states and at the Fermi level can be too high.", "These states are calculated without spin–orbit coupling, which would split Ir 5d."], "structure": {"cell": {"a": 4.192, "c": 25.815}, "sites": [["Y", "3a", 0, 0, 0], ["Rh", "6c", 0, 0, 0.2357], ["Ir", "3b", 0, 0, 0.5], ["Ga", "6c", 0, 0, 0.1313], ["Ga", "6c", 0, 0, 0.3999]], "relaxed_in": "r²SCAN", "starting_structure": "a calculated one from the Alexandria database"}, "values": {"filled_shells": {"Y 4d": {"electrons_per_atom": 2.1, "centre_eV": -2.14, "lower_mark_eV": -6.4, "upper_mark_eV": -0.4}, "Rh 4d": {"electrons_per_atom": 8.4, "centre_eV": -2.72, "lower_mark_eV": -5.1, "upper_mark_eV": -1.2}, "Ir 5d": {"electrons_per_atom": 8.1, "centre_eV": -3.31, "lower_mark_eV": -6.2, "upper_mark_eV": -1.4}, "Ga 4s": {"electrons_per_atom": 1.1, "centre_eV": -7.31, "lower_mark_eV": -9.9, "upper_mark_eV": -3.1}, "Ga 4p": {"electrons_per_atom": 2.1, "centre_eV": -3.89, "lower_mark_eV": -8.3, "upper_mark_eV": -1.0}}, "states_at_the_fermi_level_per_eV_per_atom": 0.29, "mean_states_per_eV_per_atom_in_ranges_from_the_fermi_level": {"−1.5 to 0 eV": 0.47, "−0.3 to 0 eV": 0.34, "0 to 0.3 eV": 0.29, "0 to 1.5 eV": 0.42}, "shares_at_the_fermi_level_percent": {"Ga 4p": 32, "Rh 4d": 30, "Y 4d": 20, "Ir 5d": 10, "Ga 4s": 2, "the rest": 6}, "states_at_the_fermi_level_per_eV_per_atom_of_its_element": {"Y 4d": 0.47, "Rh 4d": 0.35, "Ir 5d": 0.23, "Ga 4s": 0.013, "Ga 4p": 0.19}}, "ground_state": {"method": "r²SCAN", "program": "our DFT code", "energy_above_hull_meV_per_atom": 107, "magnetic_order": "none"}, "notes_on_the_results": {"notes": ["Within 1.5 eV of the Fermi level the density of states, per eV and atom and averaged over about 0.1 eV, is highest (0.84) at the lower end of that range. Within 1.5 eV of the Fermi level it is lowest (0.26) at +0.10 eV."]}, "run_times": {"this_property": ["Our DFT code, r²SCAN single point with density of states (8 atoms, 10×10×10 k-mesh, 18×18×18 k-mesh for the density of states): 21 s on 16 vCPUs (AMD EPYC)."]}}